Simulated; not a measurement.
{"formula": "Rb2SrCl6", "space_group": "C2/m", "property": "Bader charges", "method": {"name": "r²SCAN+rVV10, with Bader's analysis of the density", "program": "our DFT code", "known_error": "In our tests on over 100 crystals, our DFT code's and VASP's mean charges of an element differed by 0.01 e in the median, and by about 0.3 e at most, in perchlorates, where our DFT code's match a calculation with all the electrons."}, "notes": ["Sites are numbered by element in the order of the structure's list, and are given only where an element's atoms differ by 0.05 e or more.", "A Bader charge is not an oxidation state: in a salt it's usually smaller, and in an alloy it also counts how the atoms share the space.", "Our own script averages the atoms' charges, and gives any maximum of the density on a bond between two like atoms of a non-metal or metalloid to those atoms.", "The remaining notes are on the crystal's structure and ground state.", "The gap of a halide in r²SCAN+rVV10 is typically 25 to 35% too narrow, by our tests."], "values": {"mean_charges_e": {"Rb": 0.86, "Sr": 1.64, "Cl": -0.56}, "charges_of_unlike_sites_e": {"Cl1": -0.83, "Cl2": -0.75, "Cl3": -0.11}, "mean_basin_volumes_Å3": {"Rb": 28.1, "Sr": 19.6, "Cl": 33.9}}, "structure": {"cell": {"a": 14.741, "b": 4.492, "c": 8.978, "beta": 109.41}, "sites": [["Rb", "4i", 0.2093, 0, 0.7018], ["Sr", "2a", 0, 0, 0], ["Cl", "4i", 0.1406, 0, 0.3088], ["Cl", "4i", 0.3811, 0, 0.0517], ["Cl", "4i", 0.4672, 0, 0.3787]], "relaxed_in": "r²SCAN+rVV10", "starting_structure": "a calculated one from the Alexandria database"}, "ground_state": {"method": "r²SCAN+rVV10", "program": "our DFT code", "energy_above_hull_meV_per_atom": 66, "magnetic_order": "none"}, "notes_on_the_results": {"notes": ["The remaining notes are on the crystal's structure and ground state.", "The crystal's relaxation began in space group P-1 with 9 atoms in the primitive cell, and ended within 0.03 Å of the higher symmetry of space group C2/m."]}, "run_times": {"this_property": ["Our DFT code, r²SCAN+rVV10 single point with Bader charges (9 atoms, 160 k-points): 23 s on 16 vCPUs (Intel Xeon)."]}}